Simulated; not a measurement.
{"formula": "K2Tl3GaBr6", "space_group": "C2/m", "property": "relaxed structure and formation energy", "method": {"name": "r²SCAN+rVV10", "program": "our DFT code"}, "notes": ["A learned potential took the relaxation's first steps, and DFT finished it. No distortion of lower symmetry was looked for, except any that an order of spins or orbitals brings, so the crystal may be unstable against one.", "The values with spin–orbit coupling rest on a further run, with no atom moved. All the others leave it out. In our tests on six compounds, our DFT code and VASP differed by 0.01 eV per atom on average in the coupling's effect on the formation energy.", "The hull is built from a list of measured and predicted phases of these elements, in the same method. Most of those were relaxed by a learned potential and then loosely by DFT, which in a few left the potential's cell as it was.", "Without spin–orbit coupling, which lowers free atoms of Tl, Pb, Bi and Po, the cohesive energy is too high.", "A label such as Tl1 counts that element's sites, in the structure's order.", "The formation energy is relative to bcc K, hcp Tl, α-Ga and solid Br₂.", "Our list of phases has no other structure of this formula, so none was compared.", "Without spin–orbit coupling, the gap in r²SCAN+rVV10 of a halide of Tl or Pb is typically about 10% too narrow.", "With spin–orbit coupling a gap in r²SCAN+rVV10 is usually too narrow, so it needn't be nearer the real one than the gap without."], "values": {"formation_energy_eV_per_atom": -1.192, "energy_above_hull_meV_per_atom": 63, "cohesive_energy_eV_per_atom": 2.93, "band_gap_eV": 2.63, "gap_is_direct": false, "least_direct_gap_eV": 2.66, "density_g_per_cm3": 4.96, "volume_Å3_per_atom": 34.6, "magnetic_order": "none", "formation_energy_with_spin_orbit_eV_per_atom": -1.148, "band_gap_with_spin_orbit_eV": 2.5, "least_direct_gap_with_spin_orbit_eV": 2.52, "dimensions_of_bonding": 3, "is_polar": false, "nearest_neighbours_Å": {"Ga–Br": 3.13, "K–Br": 3.22, "Tl–Br": 3.28}, "neighbours": {"K": "6 Br at 3.22 to 3.26 Å [KBr₆ octahedron]", "Tl1 and Tl2": "6 Br at 3.28 to 3.36 Å [TlBr₆ octahedron, angles 86 to 94°]", "Ga": "6 Br (2 at 3.13 and 4 at 3.18 Å) [GaBr₆ octahedron]", "Br1": "1 Ga at 3.13 Å, 2 K at 3.22 Å and 3 Tl (2 at 3.29 and 1 at 3.36 Å)", "Br2": "3 K (2 at 3.24 and 1 at 3.26 Å) and 3 Tl at 3.30 Å", "Br3": "2 Ga at 3.18 Å, 1 K at 3.23 Å and 3 Tl (1 at 3.28 and 2 at 3.34 Å)"}, "lowest_mixture_of_other_formulas": [{"formula": "TlBr", "space_group": "Pm-3m", "share_of_atoms": 0.5, "formation_energy_eV_per_atom": -0.954, "structure_is_from": "the Materials Project"}, {"formula": "KBr", "space_group": "Fm-3m", "share_of_atoms": 0.25, "formation_energy_eV_per_atom": -1.979, "structure_is_from": "the Materials Project"}, {"formula": "KGaBr3", "space_group": "P2_1/c", "share_of_atoms": 0.208, "formation_energy_eV_per_atom": -1.361, "structure_is_from": "OQMD"}, {"formula": "Ga", "share_of_atoms": 0.042}], "energy_above_that_mixture_meV_per_atom": 63}, "structure": {"cell": {"a": 20.15, "b": 4.589, "c": 9.261, "beta": 104.12}, "sites": [["K", "4i", 0.3352, 0, 0.1676], ["Tl", "2a", 0, 0, 0], ["Tl", "4i", 0.3318, 0, 0.663], ["Ga", "2c", 0, 0, 0.5], ["Br", "4i", 0.16, 0, 0.5861], ["Br", "4i", 0.1686, 0, 0.0808], ["Br", "4i", 0.4996, 0, 0.7377]], "relaxed_in": "r²SCAN+rVV10", "before_relaxation": {"source": "a calculated one from the Alexandria database", "space_group": "C2/m", "cell": {"a": 20.545, "b": 4.706, "c": 9.425, "beta": 103.43}, "sites": [["K", "4i", 0.335, 0, 0.1701], ["Tl", "2a", 0, 0, 0], ["Tl", "4i", 0.3326, 0, 0.6656], ["Ga", "2c", 0, 0, 0.5], ["Br", "4i", 0.1603, 0, 0.5825], ["Br", "4i", 0.1677, 0, 0.079], ["Br", "4i", 0.4998, 0, 0.7375]]}}, "notes_on_the_results": {"notes": ["Through its 6 Br, Tl1 shares edges with 6 Tl and 2 Ga, and corners with 4 Ga. Through its 6 Br, Tl2 shares edges with 6 Tl and 2 Ga, and a corner with 1 Ga. Through its 6 Br, Ga shares edges with 6 Tl and 2 Ga, and corners with 6 Tl. That count leaves out K.", "No moments survive from a start with parallel spins.", "The band gap is indirect, from a point near k = (0, 0.5, 0) to the zone-boundary point k = (1, 0, 0). The least direct gap lies at the zone-boundary point k = (0.5, 0.5, 0). Here k is in the reciprocal axes of the conventional cell."], "on_the_method": {"known_error": "On compounds with a large volume per atom in our tests, it missed measured formation enthalpies by 0.06 eV per atom and volumes by 1.7% on average. Its competing phases and elements may have used any of our builds. Put on one zero, their energies agreed within 0.13 meV per atom in nine of ten, but about one magnetic run in fifty ended in another state."}}, "run_times": {"relaxation_and_ground_state": ["The learned potential PET-MAD, first guess at the structure, which DFT may not use (12 atoms): 11 s on 4 vCPUs (Intel Xeon).", "Our DFT code, r²SCAN+rVV10 single point, 2 runs (12 atoms): 8 s (15 k-points) and 19 s (25 k-points, spin-polarised) on 4 vCPUs (Intel Xeon).", "Our DFT code, r²SCAN+rVV10 relaxation, 2 runs (12 atoms): 14 s (25 k-points, 6 steps) and 14 s (96 k-points, 2 steps) on 16 vCPUs (Intel Xeon).", "Our DFT code, r²SCAN+rVV10 single point with band energies, 2 runs (12 atoms, 24 k-points): 10 s (bands at 53 k-points) and 13 s (bands at 75 k-points) on 16 vCPUs (Intel Xeon).", "Our DFT code, r²SCAN+rVV10 single point with band energies (12 atoms, 24 k-points, bands at 15 k-points): 11 s on 4 vCPUs (Intel Xeon).", "Our DFT code, r²SCAN+rVV10+SOC single point with band energies, 2 runs (12 atoms, 15 k-points): 8 s (bands at 11 k-points) and 15 s (with a search for the band edges over many further k-points) on 16 vCPUs.", "Together these used 23 vCPU-minutes."]}}